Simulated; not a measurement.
{"formula": "SrAg4Al4", "space_group": "I4/m", "property": "Bader charges", "method": {"name": "r²SCAN, with Bader's analysis of the density", "program": "our DFT code", "known_error": "In our tests on over 100 crystals, our DFT code's and VASP's mean charges of an element differed by 0.01 e in the median, and by about 0.3 e at most, in perchlorates, where our DFT code's match a calculation with all the electrons."}, "notes": ["A Bader charge is not an oxidation state: in a salt it's usually smaller, and in an alloy it also counts how the atoms share the space.", "Our own script averages the atoms' charges, and gives any maximum of the density on a bond between two like atoms of a non-metal or metalloid to those atoms.", "Electrons between the atoms, as in an electride, count as an atom's unless the density has a maximum there."], "structure": {"cell": {"a": 8.893, "c": 4.774}, "sites": [["Sr", "2a", 0, 0, 0], ["Ag", "8h", 0.2032, 0.3255, 0], ["Al", "8h", 0.1049, 0.6068, 0]], "relaxed_in": "r²SCAN", "starting_structure": "a calculated one from the Alexandria database"}, "values": {"mean_charges_e": {"Sr": 1.47, "Ag": -1.5, "Al": 1.13}, "mean_basin_volumes_Å3": {"Sr": 22.9, "Ag": 29.6, "Al": 11.8}}, "ground_state": {"method": "r²SCAN", "program": "our DFT code", "energy_above_hull_meV_per_atom": 34, "magnetic_order": "none"}, "run_times": {"this_property": ["Our DFT code, r²SCAN single point with Bader charges (9 atoms, 648 k-points): 32 s on 4 vCPUs (AMD EPYC)."]}}